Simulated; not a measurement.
{"formula": "Mg5Rh4Au", "space_group": "P4/mmm", "property": "plasma frequency and Fermi velocity", "method": {"name": "r²SCAN", "program": "The DFT code and BoltzTraP2 26.3.1", "known_error": "In our tests on 28 metals, its plasma frequencies missed the measured ones by 13% in the median and were mostly too high, most of all in the magnets Fe and FeSn, at 1.7 and 2.6 times the measured."}, "notes": ["BoltzTraP2 interpolated the bands from 840 irreducible k-points. The sums over the Fermi surface are at 300 K, without spin–orbit coupling. The plasma frequency is Drude's, unscreened. All electrons are taken to have one mean free path λ, which isn't calculated. Correlations that make electrons heavier are left out."], "values": {"plasma_frequency_eV": 5.58, "rms_fermi_velocity_1e5_m_per_s": 6.9, "resistivity_times_mean_free_path_1e-16_ohm_m2": 11.3, "lowest_plasma_frequency_eV": 5.31, "highest_plasma_frequency_eV": 5.7, "resistivity_times_mean_free_path_along_best_axis_1e-16_ohm_m2": 10.3, "resistivity_times_mean_free_path_along_worst_axis_1e-16_ohm_m2": 13.9}, "structure": {"cell": {"a": 3.143, "c": 15.406}, "sites": [["Mg", "1a", 0, 0, 0], ["Mg", "2g", 0, 0, 0.1961], ["Mg", "2g", 0, 0, 0.3891], ["Rh", "2h", 0.5, 0.5, 0.0984], ["Rh", "2h", 0.5, 0.5, 0.2963], ["Au", "1d", 0.5, 0.5, 0.5]], "relaxed_in": "r²SCAN", "starting_structure": "a calculated one from the Alexandria database"}, "ground_state": {"method": "r²SCAN", "program": "dft", "energy_above_hull_meV_per_atom": 15, "magnetic_order": "none"}, "notes_on_the_results": {"notes": ["The plasma frequency is 5.70 eV in the ab plane and 5.31 along c, with a root mean square of 5.58. On their own k-mesh, these sums have 0.38 states per eV and atom at the Fermi level.", "The resistivity times λ is 10.3 × 10⁻¹⁶ Ω m² in the ab plane and 13.9 along c, with a harmonic mean of 11.3."]}, "run_times": {"this_property": ["r²SCAN single point with band energies (10 atoms, 324 k-points, bands at 63 k-points): 15 s on 4 vCPUs (AMD EPYC).", "r²SCAN single point with band energies, 6 runs (10 atoms, 324 k-points): from 9 s (bands at 330 k-points) to 17 s (bands at 320 k-points) on 16 vCPUs (AMD EPYC), summing to 83 s.", "BoltzTraP2, band interpolation and Boltzmann transport, 4 runs (10 atoms, 11 bands): from 15 s (63 irreducible k-points) to 24 s (840 irreducible k-points) on 4 vCPUs (AMD EPYC), summing to 69 s.", "Together these used 28 vCPU-minutes."]}}